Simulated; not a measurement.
{"formula": "ZnGaAlTe2Se2", "space_group": "P1", "property": "electronic permittivity and Born charges", "method": {"name": "HSE06 perturbation theory, with the ions held, on the structure from r²SCAN+rVV10", "program": "dft", "known_error": "In our tests of HSE06 on 19 crystals without moments, the electronic permittivity was typically 2% from the measured one, and at worst 35% too low."}, "notes": ["The indices and the reflectance, at normal incidence, hold well below the gap and above the vibrations, and the polarisability is by Clausius and Mossotti's relation. A single permittivity is a mean over directions, and the single index and the reflectance follow from the mean electronic permittivity. The principal indices are listed lowest first, and the birefringence is their spread.", "Tensors have x along a and y in the plane of a and b, and a Born tensor is that of the atom at its site's listed position, with a row for each direction of the field. An element's sites are numbered in the structure's order.", "The structure's stability wasn't tested in HSE06.", "The values leave out spin–orbit coupling.", "The remaining notes are on the crystal's structure and ground state.", "The gap in r²SCAN+rVV10 is typically 20 to 30% too narrow, by our tests.", "With spin–orbit coupling a gap in r²SCAN+rVV10 is usually too narrow, so it needn't be nearer the real one than the gap without."], "values": {"electronic_permittivity": 6.96, "refractive_index": 2.64, "principal_refractive_indices": [2.605, 2.627, 2.684], "birefringence": 0.079, "reflectance_below_the_gap": 0.203, "electronic_polarisability_Å3_per_formula_unit": 30.0, "electronic_permittivity_tensor": [[6.79, -0.01, 0.04], [-0.01, 6.96, -0.11], [0.04, -0.11, 7.15]], "born_charges_e": [{"site": "Zn", "mean": 2.07, "tensor": [[2.14, 0.36, 0.02], [-0.36, 2.19, -0.02], [-0.06, 0.02, 1.89]]}, {"site": "Ga", "mean": 2.62, "tensor": [[2.42, 0.06, -0.01], [-0.07, 2.42, -0.01], [0.01, 0.04, 3.03]]}, {"site": "Al", "mean": 2.49, "tensor": [[2.49, -0.63, 0], [0.63, 2.55, -0.03], [0.09, 0.07, 2.42]]}, {"site": "Te1", "mean": -1.56, "tensor": [[-1.4, -0.38, 0.21], [-0.46, -1.69, -0.45], [0.24, -0.37, -1.58]]}, {"site": "Te2", "mean": -1.51, "tensor": [[-1.58, 0.47, -0.36], [0.36, -1.43, -0.39], [-0.33, -0.42, -1.53]]}, {"site": "Se1", "mean": -2.06, "tensor": [[-2.13, 0.41, 0.64], [0.36, -1.93, 0.35], [0.42, 0.25, -2.12]]}, {"site": "Se2", "mean": -2.05, "tensor": [[-1.95, -0.29, -0.51], [-0.47, -2.11, 0.56], [-0.37, 0.41, -2.1]]}]}, "structure": {"cell": {"a": 5.723, "b": 5.797, "c": 6.937, "alpha": 113.61, "beta": 113.95, "gamma": 90.07}, "sites": [["Zn", "1a", 0, 0, 0], ["Ga", "1a", 0.2709, 0.7668, 0.4972], ["Al", "1a", 0.4984, 0.5383, 0.9952], ["Te", "1a", 0.1018, 0.1502, 0.7266], ["Te", "1a", 0.8674, 0.3909, 0.2687], ["Se", "1a", 0.3927, 0.8989, 0.2526], ["Se", "1a", 0.6297, 0.6305, 0.741]], "relaxed_in": "r²SCAN+rVV10", "starting_structure": "a calculated one from the Open Quantum Materials Database"}, "ground_state": {"method": "r²SCAN+rVV10", "program": "dft", "energy_above_hull_meV_per_atom": 45, "magnetic_order": "none"}, "run_times": {"this_property": ["HSE06 single point (7 atoms, 3×3×3 k-mesh): 10 s on 16 vCPUs (AMD EPYC).", "HSE06 DFPT permittivity and Born charges with their ground state (7 atoms, 3×3×3 k-mesh, further k-points of its own for the field's response): 9.6 min on 16 vCPUs (Intel Xeon).", "Together these used 2.6 vCPU-hours."]}}